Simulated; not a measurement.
{"reaction": "Y(iPr)Cl2 → YCl2 + iPr", "what": "Loss of iPr from dichloro(isopropyl)yttrium as a radical, in the gas", "ligands": {"iPr": "isopropyl"}, "about": "Each species is calculated as one uncharged molecule in vacuum, in its lowest form found, whatever its form in a real solid, liquid or vapour. Molecules are chosen to fill series, and some have never been made.", "series": ["Loss of iPr from M(iPr)Cl2 as a radical, in the gas", "Loss of X from YCl2X as a radical, in the gas", "Loss of iPr from Y(iPr)Z2 as a radical, in the gas"], "method": {"program": "The DFT code, in Gaussian basis sets, with all electrons and scalar relativity (X2C).", "structures": "Shapes, conformers and spins were searched with the learned potential OrbMol-v2. The lowest few of each spin were then relaxed in PBE0-D3(BJ), which also gave the harmonic vibrations. That used x2c-TZVPPall on C and H, and the energies' basis on other atoms.", "energies": "Single points on those structures, each with a search for lower electronic states, in x2c-TZVPPall (quadruple zeta from K on) with added diffuse functions, and with no counterpoise correction. Open shells are unrestricted, and so is a singlet where that lowers it. Each species has the spin that is lowest in ωB97M-V, which is the main method. ωB97M(2) is a double hybrid. Its second-order term can fail badly for a partly filled d shell, above all in the first row.", "CCSD(T)": "On restricted Hartree–Fock orbitals, in x2c-TZVPPall, plus MP2's change on going to x2c-QZVPPall with added diffuse functions. Hf to Hg instead have cc-pwCVTZ-PP and cc-pwCVQZ-PP, with core potentials. The valence is correlated, with any shells just under it, and the rest is frozen. It isn't extrapolated to a complete basis.", "thermal_terms": "An ideal gas at 1 bar, of rigid rotors with PBE0-D3(BJ)'s unscaled harmonic vibrations. The entropy of modes under about 100 cm⁻¹ is damped by Grimme's formula. Only one conformer counts, so entropies and free energies of floppy molecules are rough. All the methods share these terms, and the spin–orbit shift.", "charges_and_bond_orders": "Intrinsic charges and spin populations come from the DFT code's own form of intrinsic atomic orbitals, and bond orders are Wiberg–Mayer indices in similar orbitals.", "spin_orbit_coupling": "Its shift is that of self-consistent two-component PBE0, in a triple-zeta basis with spin–orbit core potentials on heavy atoms. A light degenerate radical has its first-order lowering instead, and a free F, Cl or Br atom has its hydride's shift plus that lowering (an atom's from the DFT code's built-in PBE atom)."}, "check_against_measurements": "This reaction counts as unchecked, as the check had too few cases like it. On 30 measured transition metals' bond enthalpies (nearly all to F, Cl or methyl, and none of them to Zr or Hf), ωB97M-V is off by a mean of 18 kJ/mol (4.8%), and passes the marks that were set beforehand.", "check_of_the_search": "Of 139 random reactions that were searched again, with 2.5 times the effort and other random starts, 0 of 263 species and 2 of 32 saddles came out over 4 kJ/mol lower. The largest fall in a barrier was 41 kJ/mol (13%). The reaction enthalpies moved by a mean of 0.1 kJ/mol (0.04%). That leaves out 1 whose repeat hadn't ended.", "products_less_reactants": {"enthalpy_at_298_K_kJ_per_mol": {"ωB97M-V": 261.1, "PBE0-D3(BJ)": 244.9, "r²SCAN-D4": 238.8, "ωB97M(2)": 252.8, "CCSD(T)": 260.4}, "agreement": "The 5 values agree on its sign. They span 22 kJ/mol, or 9% of ωB97M-V's.", "its_parts_kJ_per_mol": {"ωB97M-V electronic energy": 266.9, "spin–orbit shift": 0.0, "PBE0-D3(BJ) zero-point energy": -7.7, "heating to 298 K": 1.9}, "PBE0-D3(BJ)_entropy_at_298_K_J_per_mol_K": 183, "ωB97M-V_Gibbs_energy_at_1_bar_kJ_per_mol": {"298 K": 206, "500 K": 168, "700 K": 130}, "D3(BJ)_dispersion's_part_of_PBE0's_value_kJ_per_mol": 11.7}, "the_broken_bond_in_PBE0-D3(BJ)": {"ligand": "iPr", "distances_Å": {"Y–C": 2.266}, "bond_order": 0.75, "relaxed_force_constant_N_per_m": 184, "ligand's_intrinsic_charge_e": -0.31, "ligand's_Bader_charge_e": -0.55, "electronic_energy_to_part_the_unrelaxed_fragments_kJ_per_mol": 283, "their_relaxation_afterwards_kJ_per_mol": {"the rest": -3, "the ligand": -31}}, "ceilings_on_the_rate": {"method": "A rough ceiling, as no path was searched: the equilibrium constant, times the rate at which the two products would rejoin if every collision of hard spheres 5 Å across did so, and at most kT/h. A barrier to rejoining, a change of spin or the need to line up makes the real rate lower, perhaps by powers of ten. It's the forward rate alone, in the high-pressure limit, so a small molecule at a reactor's pressure can be far slower, and a surface far faster. The rates aren't checked against measurements, and an error of 10 kJ/mol changes one 8-fold at 300 °C. The methods share their entropies, whose error can be tenfold too, and isn't in the spread.", "200 °C": {"log10_of_the_rate_per_s": {"ωB97M-V": -9.3, "PBE0-D3(BJ)": -7.5, "r²SCAN-D4": -6.8, "ωB97M(2)": -8.4, "CCSD(T)": -9.2}, "spread_across_methods_in_powers_of_ten": 2.5, "in_ωB97M-V": {"set_by": "the products' parting", "ΔH_kJ_per_mol": 259, "log10_of_the_prefactor_of_exp(−ΔH/RT)_per_s": 19.3}}, "300 °C": {"log10_of_the_rate_per_s": {"ωB97M-V": -4.3, "PBE0-D3(BJ)": -2.8, "r²SCAN-D4": -2.2, "ωB97M(2)": -3.5, "CCSD(T)": -4.2}, "spread_across_methods_in_powers_of_ten": 2.0, "in_ωB97M-V": {"set_by": "the products' parting", "ΔH_kJ_per_mol": 258, "log10_of_the_prefactor_of_exp(−ΔH/RT)_per_s": 19.2}}, "400 °C": {"log10_of_the_rate_per_s": {"ωB97M-V": -0.8, "PBE0-D3(BJ)": 0.5, "r²SCAN-D4": 1.0, "ωB97M(2)": -0.1, "CCSD(T)": -0.7}, "spread_across_methods_in_powers_of_ten": 1.7, "in_ωB97M-V": {"set_by": "the products' parting", "ΔH_kJ_per_mol": 257, "log10_of_the_prefactor_of_exp(−ΔH/RT)_per_s": 19.2}}}, "species": [{"species": "Y(iPr)Cl2", "name": "dichloro(isopropyl)yttrium", "formula": "C3H7Cl2Y", "spin": "singlet", "starts_relaxed": {"by the learned potential": 24, "by DFT, until clearly higher": 3}, "in_PBE0-D3(BJ)": {"bonds_to_the_centre": [{"ligand": "iPr", "count": 1, "distances_Å": {"Y–C": 2.266}, "bond_order": 0.75, "relaxed_force_constant_N_per_m": 184, "ligand's_intrinsic_charge_e": -0.31}, {"ligand": "Cl", "count": 2, "distances_Å": {"Y–Cl": 2.46}, "bond_order": 0.91, "relaxed_force_constant_N_per_m": 168, "ligand's_intrinsic_charge_e": -0.45}], "angles_degrees": {"C–Y–Cl": [115, 116], "Cl–Y–Cl": [122]}, "centre's_charge_e": {"intrinsic": 1.22, "Bader": 2.05}, "dipole_moment_D": 4.37, "highest_filled_level_eV": -6.53, "orbital_gap_eV": 4.4, "zero_point_energy_kJ_per_mol": 243.4, "entropy_at_298_K_J_per_mol_K": 413, "strongest_harmonic_infrared_bands_[cm⁻¹,km/mol]": [[330, 61], [365, 132], [2764, 48], [2791, 122], [3011, 117]], "atoms_Å": "Y 0.000 0.000 0.000; C -1.553 -1.578 -1.688; C -0.229 -1.982 -1.074; C -0.449 -2.714 0.234; H -2.301 -2.381 -1.699; H -2.072 -0.767 -1.115; H -1.447 -1.183 -2.699; H 0.416 -2.523 -1.761; H -0.821 -2.046 1.055; H -1.230 -3.483 0.188; H 0.464 -3.161 0.629; Cl 1.618 0.019 1.854; Cl -0.443 2.015 -1.344"}}, {"species": "YCl2", "name": "yttrium dichloride", "formula": "Cl2Y", "spin": "doublet", "⟨S²⟩_in_ωB97M-V": 0.75, "starts_relaxed": {"by the learned potential": 8, "by DFT, until clearly higher": 3}, "in_PBE0-D3(BJ)": {"bonds_to_the_centre": [{"ligand": "Cl", "count": 2, "distances_Å": {"Y–Cl": 2.416}, "bond_order": 1.0, "relaxed_force_constant_N_per_m": 193, "ligand's_intrinsic_charge_e": -0.42}], "angles_degrees": {"Cl–Y–Cl": [125]}, "centre's_charge_e": {"intrinsic": 0.84, "Bader": 1.48}, "centre's_intrinsic_spin_population": 1.0, "dipole_moment_D": 3.05, "highest_filled_level_eV": -5.04, "orbital_gap_eV": 2.55, "zero_point_energy_kJ_per_mol": 4.7, "entropy_at_298_K_J_per_mol_K": 309, "strongest_harmonic_infrared_bands_[cm⁻¹,km/mol]": [[350, 23], [376, 106]], "atoms_Å": "Y 0.000 0.000 0.000; Cl 2.415 -0.073 0.029; Cl -1.364 0.538 -1.920"}}, {"species": "iPr", "name": "isopropyl radical", "formula": "C3H7", "smiles": "C[CH]C", "spin": "doublet", "⟨S²⟩_in_ωB97M-V": 0.754}], "run_times": ["search over shapes, conformers and spins, with the learned potential OrbMol-v2, 3 runs (3 to 13 atoms): 12 to 62 s each on 4 vCPUs (AMD EPYC, Intel Xeon).", "PBE0-D3(BJ) relaxations and vibrations, in the DFT code (13 atoms): 174 s on 8 vCPUs (AMD EPYC).", "single points in four functionals, with PBE0's charges and bond orders, in the DFT code (13 atoms): 169 s on 8 vCPUs (AMD EPYC).", "PBE0-D3(BJ) relaxations and vibrations, in the DFT code, 2 runs (3 to 10 atoms): 15 to 136 s each on 4 vCPUs (AMD EPYC).", "single points in four functionals, with PBE0's charges and bond orders, in the DFT code, 2 runs (3 to 10 atoms): 28 to 52 s each on 4 vCPUs (AMD EPYC).", "PBE0 single points without and with spin–orbit coupling, in the DFT code, 3 runs (3 to 13 atoms): 13 to 21 s each on 4 vCPUs (AMD EPYC).", "CCSD(T) in a triple-zeta basis, and MP2 in a quadruple-zeta one, in the DFT code (13 atoms): 161 s on 16 vCPUs (Intel Xeon).", "CCSD(T) in a triple-zeta basis, and MP2 in a quadruple-zeta one, in the DFT code, 2 runs (3 to 10 atoms): 24 to 43 s each on 8 vCPUs (AMD EPYC).", "PBE0-D3(BJ) single points of the two unrelaxed fragments, in the DFT code (3 atoms): 12 s on 4 vCPUs (AMD EPYC)."]}